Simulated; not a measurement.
{"formula": "Rb2ZrF6", "space_group": "P-3m1", "property": "relaxed structure and ground state", "method": {"name": "BLYP", "program": "dft", "in_general": "The crystal is relaxed with density functional theory in a plane-wave PAW code, using BLYP, a GGA functional, with spin. DFT starts from a learned potential's guess (PET-MAD or PET-OMat) where that lies near the starting structure, and from the starting structure too where the guess goes far. A few collinear magnetic orders are tried wherever a moment survives, and the relaxation keeps the starting symmetry unless such an order lowers it. All this is at 0 K, for perfectly ordered crystals, without zero-point energy, spin–orbit coupling, a Hubbard U or long-range dispersion forces."}, "values": {"volume_Å3_per_atom": 19.39, "density_g_per_cm3": 3.58, "formation_energy_eV_per_atom": -3.522, "band_gap_eV": 6.83, "least_direct_gap_eV": 6.85, "magnetic_order": "none"}, "structure": {"cell": {"a": 6.33, "c": 5.031}, "sites": [["Rb", "2d", "1/3", "2/3", 0.3227], ["Zr", "1a", 0, 0, 0], ["F", "6i", 0.1552, 0.8448, 0.7755]], "relaxed_in": "BLYP", "starting_structure": "a measured one from the Crystallography Open Database", "before_relaxation": {"space_group": "P-3m1", "cell": {"a": 6.16, "c": 4.82}, "sites": [["Rb", "2d", "1/3", "2/3", 0.309], ["Zr", "1a", 0, 0, 0], ["F", "6i", 0.167, 0.833, 0.794]]}}, "measured": ["Measured at an unlisted temperature: a = 6.160 Å and c = 4.820 Å (Bode and Teufer, Zeitschrift für anorganische und allgemeine Chemie 283, 18, 1956; COD 1534286). The relaxed volume is 10.2% larger. In the measured cell, the relaxed fractional coordinates put every atom within 0.16 Å of its measured place."], "notes_on_the_results": {"notes": ["Relaxed Rb₂ZrF₆: space group P-3m1, 9 atoms in the primitive cell, 19.39 Å³ per atom, 3.58 g/cm³", "Neighbours: Rb has 12 F (3 at 3.00, 6 at 3.21 and 3 at 3.38 Å) [RbF₁₂ anticuboctahedron]. Zr has 6 F at 2.04 Å [ZrF₆ octahedron]. F has 1 Zr at 2.04 Å and 4 Rb (1 at 3.00, 2 at 3.21 and 1 at 3.38 Å). The shortest Rb–Zr distance is 4.00 Å.", "Formation energy: −3.522 eV per atom, from bcc Rb (space group Im-3m), hcp Zr (space group P6_3/mmc) and F₂ molecules.", "Magnetism: no moments survive from a start with parallel spins.", "Band gap (BLYP): 6.83 eV, indirect, from a point near k = (0, 0.2, 0.3) to Γ. The least direct gap is 6.85 eV, at Γ. Here k is in the reciprocal axes of the conventional cell."]}, "run_times": {"this_calculation": ["BLYP single point, 2 runs (9 atoms): 3 s (243 k-points) and 6 s (80 k-points, spin-polarised) on 4 vCPUs (Intel Xeon).", "BLYP relaxation (9 atoms, 80 k-points, 9 steps): 18 s on 4 vCPUs (Intel Xeon).", "BLYP single point with band energies, 2 runs (9 atoms, 80 k-points): 2 s (bands at 28 k-points) and 6 s (bands at 52 k-points) on 4 vCPUs.", "Together these used 2.3 vCPU-minutes."]}}